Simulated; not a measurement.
{"film": "amorphous Y₂Si₂O₇", "gas": "HF", "bond": "Si–O", "reaction": "Si–O + HF → Si–F + H–O", "method": "Plane-wave PAW DFT in VASP 6.6.1, at Γ, in fixed periodic cells with one molecule and no spin. The learned potential PET-MAD, with D3(BJ), proposed paths from each bond's roomiest sides, chose the bonds that DFT repeats, and chose the optimiser's steps. r²SCAN+rVV10 converged every minimum and saddle on its own forces at 400 eV, and relaxed down both sides of each saddle. Vibrations, and the energies that an outcome or a doubt quotes, are also at those settings. The other energies are single points at those structures, at 600 eV and with harder PAW datasets for most non-metals, in r²SCAN+rVV10, r²SCAN, rev-vdW-DF2 and PBE0-D3(BJ), of which the last three may prefer other structures. The top and the products were also tried as a triplet and with opposed spins, in r²SCAN+rVV10.", "cells": "The film is modelled by 5 periodic cells, with no surface, which were chosen from 8 for a low energy and a wide gap. They were quenched from the melt, with springs to keep hot anions from pairing: 5 by the learned potential NEP89, under 1 GPa, at a median of about 9 K/ps. The learned potential PET-MAD-S 1.6 then annealed each briefly and kept whichever of 210 or more local disturbances lowered it, and r²SCAN+rVV10 relaxed it to zero stress. This record uses 3 of them, with their atoms relaxed again in VASP.", "atoms_in_a_cell": {"O": 70, "Si": 20, "Y": 20}, "check_against_measurements": "These reactions missed our check against the literature, which is thin, and covers only H₂O and H₂ at Si–O, Ge–O, Si–Si and Si–N. With zero-point energies, r²SCAN+rVV10's lowest energies of reaction were 0.5 to 1.6 eV under four measured enthalpies, in silica, a sodium silicate and amorphous silicon, with one sign right. That mean error of 1.1 eV, or 530% of their size, misses both our first mark of 35% and the looser 0.3 eV that replaced it. Looking afterwards, we found each measured value between our lowest and typical ones, so these quickly made cells' most strained bonds are probably weaker than those that such measurements see. Only two of three measured orders were right, as H₂ came out harder to free from silicon than from its nitride. Two barriers met their mark of 25% on average, which says little: H₂'s release from silicon was 36% too high, and SiO₂'s typical barrier for H₂O matched a value that a model only extrapolates from the growth of cracks.", "known_errors": "In 14 such reactions of small molecules, all four functionals put the top too low against CCSD(T), by 0.16 to 0.23 eV on average (12 to 18%). So their agreement doesn't bound the error, and a rate may be 10³ to 10⁴ times too high at 25 °C, though tunnelling would raise the true one. Their energies of reaction were 0.03 to 0.05 eV off (4 to 8%). At 26 bonds in films, none of them a sulphide or selenide, our second DFT code agreed in r²SCAN+rVV10 to about 0.01 eV (1 to 2%). So did a 2×2×2 mesh, but for In₂O₃ and silicon's Si–Si, where it was 0.05 to 0.08 eV higher (3 to 13%). The search can miss the molecule's lowest pose near a bond, which leaves a barrier too low. The rest is by the learned potential. In a cell twice as wide, tops moved by 0.05 eV on average (3%) and products by 0.08 eV (13%), mostly down. The choice of random bonds leaves a typical value unsure by about 0.2 eV (11% of a top, and 27% of an energy of reaction), and a lowest value depends on these cells' few most strained bonds. The search is less sure in a film with a metal. In three of six such cases, twice the effort found a top or products 0.3 to 0.4 eV lower (about half the lowest values' mean size). It moved medians by up to 0.4 eV (45% of their mean size) for H₂O, and by up to 1.9 eV (160%) for HBr in Al₂O₃, so a large molecule's typical values in a dense film mean little.", "definitions": "The molecule H–Y splits across one of the film's bonds M–X, to give M–Y and X–H. Here M is Si, X is O, and Y is the molecule's F. In a silicate X may have no second Si, so that the reaction there cuts no bridge between two Si. Energies over the free gas include the strain of making room in a cell of fixed volume, which a surface would spare, and which can outweigh the bonds' own energies in a dense film or for a large molecule. The molecule reacts alone, inside the film. A second molecule, a surface, a charge or a radical can lower the barrier greatly. Other reactions, as where H goes to an atom that isn't bonded to M, weren't searched, and may be easier or end lower. These products too may lie lower once they have moved further apart. The top is the path's highest saddle, and the barrier counts from the lowest minimum found before it, which is usually the intact molecule near the bond or bound to M. Its way through the film to that minimum isn't included, and may be the slower step. The potential also proposed other forms of the molecule and of the products near the path's two ends, and the ways between those and the path weren't followed. The energy of reaction is that of the products' lowest form found. Where the film relaxed lower once the gas was taken away, energies count from that. Rates are for one bond, by harmonic transition-state theory, with no tunnelling or back reaction. Only the molecule, M, X and X's own H vibrate, none more softly than 60 cm⁻¹. A prefactor goes with the barrier as given, and so holds the zero-point term. The rate at 1 bar is the rate once there times the chance that a molecule is there, in equilibrium with an ideal gas, and free energies have each gas at 1 bar. The film needn't last at these temperatures.", "search": "The cells have 240 such bonds. The potential searched 24 at random, and 24 more whose tops or products were their cell's lowest in a quicker look at the rest. At the random ones it found a saddle at 10, the molecule splitting at another bond first at 6, products that didn't last at 5 and the molecule falling apart once it was put there at 3. Those counts aren't DFT's.", "summary_eV": {"the lowest top over the free gas": {"r²SCAN+rVV10": -0.04, "r²SCAN": 0.15, "rev-vdW-DF2": 0.17, "PBE0-D3(BJ)": 0.1, "note": "Of the 7 bonds studied, the molecule splits at another bond first at 3 and falls apart with no barrier once it's put there at 1. The lowest start with no barrier lies about 0.9 eV over the free gas, in r²SCAN+rVV10. By the potential, the molecule splits at another bond first at 6 of 24 random bonds, so it may have easier ways to react. M and X stay bonded."}, "the barrier at the bond with the lowest top": {"r²SCAN+rVV10": 0.23, "r²SCAN": 0.23, "rev-vdW-DF2": 0.26, "PBE0-D3(BJ)": 0.22, "note": "Of the 7 bonds studied, the molecule splits at another bond first at 3 and falls apart with no barrier once it's put there at 1. By the potential, the molecule splits at another bond first at 6 of 24 random bonds, so it may have easier ways to react. M and X stay bonded."}, "the lowest energy of reaction": {"r²SCAN+rVV10": -1.49, "r²SCAN": -1.29, "rev-vdW-DF2": -1.2, "PBE0-D3(BJ)": -1.3}, "a typical top over the free gas": {"r²SCAN+rVV10": 1.22, "r²SCAN": 1.42, "rev-vdW-DF2": 1.3, "PBE0-D3(BJ)": 1.41, "note": "It's over 2 bonds. The potential found a path of this reaction's own at only 13 of 24 random bonds. A doubt at one of them: The path's stretches weren't all joined by saddles' own descents, so it may have a further hump."}, "a typical barrier": {"r²SCAN+rVV10": 1.31, "r²SCAN": 1.31, "rev-vdW-DF2": 1.26, "PBE0-D3(BJ)": 1.34, "note": "It's over 2 bonds. The potential found a path of this reaction's own at only 13 of 24 random bonds. A doubt at one of them: The path's stretches weren't all joined by saddles' own descents, so it may have a further hump."}, "a typical energy of reaction": {"r²SCAN+rVV10": 0.34, "r²SCAN": 0.53, "rev-vdW-DF2": 0.55, "PBE0-D3(BJ)": 0.46, "note": "It's over 2 bonds. The potential found a path of this reaction's own at only 13 of 24 random bonds."}}, "methods_agree_on": {"the sign of the lowest energy of reaction": true, "the sign of a typical energy of reaction": true, "the order of the bonds' tops": true, "the order of their energies of reaction": false}, "bonds": [{"cell": 1, "atoms_M_and_X": [73, 9], "chosen_for": "being typical", "no_result": "r²SCAN+rVV10 gave no result here. The molecule split at another bond first."}, {"cell": 1, "atoms_M_and_X": [87, 2], "chosen_for": "being typical", "outcome": "The path has one saddle. The molecule rests on another atom than M, and the barrier includes its move from there, where it may split more easily. With the rest of the film held, the reacting atoms have no unstable vibration at the top, so their softest stands in for it, and any rate is rougher. The products' lowest form is 0.16 eV under the path's own end. M and X are still bonded at the path's end, so any barrier to their parting isn't included.", "over_the_free_gas_and_the_bare_film_eV": {"before the top": {"r²SCAN+rVV10": 0.86, "r²SCAN": 1.06, "rev-vdW-DF2": 0.98, "PBE0-D3(BJ)": 1.04}, "top": {"r²SCAN+rVV10": 1.01, "r²SCAN": 1.22, "rev-vdW-DF2": 1.08, "PBE0-D3(BJ)": 1.26}, "products": {"r²SCAN+rVV10": 0.52, "r²SCAN": 0.71, "rev-vdW-DF2": 0.77, "PBE0-D3(BJ)": 0.64}}, "barrier_eV": {"r²SCAN+rVV10": 0.15, "r²SCAN": 0.16, "rev-vdW-DF2": 0.1, "PBE0-D3(BJ)": 0.22}, "r²SCAN+rVV10": {"zero-point_energies_to_add_eV": {"before the top": 0.06, "top": 0.05, "products": 0.12}, "bare_film": {"M's_neighbours_Å": "O 1.61, O 1.62, O 1.64, O 1.67", "X's_neighbours_Å": "Si 1.62, Si 1.64", "angles_at_X_from_M_degrees": [134], "distances_Å": {"M–X": 1.64}, "Bader_charges": {"M": 3.22, "X": -1.64}, "gap_at_Γ_eV": {"r²SCAN+rVV10": 4.9, "PBE0-D3(BJ)": 6.87}}, "before the top": {"distances_Å": {"M–X": 1.72, "M–Y": 2.69, "Y–H": 1.06, "X–H": 1.27}, "Bader_charges": {"M": 3.21, "X": -1.6, "Y": -0.82, "H": 0.72}, "Y's_neighbours_Å": "H 1.06, Y 2.43", "other_bonds_changed": {"made": {"Y–F(Y)": 1}}, "gap_at_Γ_eV": {"r²SCAN+rVV10": 4.92, "PBE0-D3(BJ)": 6.88}}, "top": {"distances_Å": {"M–X": 1.81, "M–Y": 2.45, "Y–H": 1.48, "X–H": 1.03}, "Bader_charges": {"M": 3.19, "X": -1.58, "Y": -0.82, "H": 0.71}, "other_bonds_changed": {"made": {"Y–F(Y)": 1}}, "gap_at_Γ_eV": {"r²SCAN+rVV10": 4.89, "PBE0-D3(BJ)": 6.86}}, "products": {"distances_Å": {"M–X": 3.06, "M–Y": 1.61, "Y–H": 2.29, "X–H": 0.98}, "Bader_charges": {"M": 3.23, "X": -1.48, "Y": -0.88, "H": 0.66}, "Y's_neighbours_Å": "Si 1.61", "gap_at_Γ_eV": {"r²SCAN+rVV10": 4.86, "PBE0-D3(BJ)": 6.82}}, "atoms_about_M_at_the_top_Å": "Si(M) 0.00 0.00 0.00; O 0.45 -0.72 -1.36; O -1.45 -0.53 0.45; O -0.06 1.64 -0.18; O(X) 1.43 -0.12 1.10; H(H) 1.33 -1.09 1.40; F(Y) 0.25 -2.09 1.26; Si -0.89 2.40 1.06; O -0.56 1.44 2.37; Y -1.43 -2.39 -1.18; Si 2.79 0.90 1.33; Y -1.30 -1.76 2.86; O 2.25 2.38 1.58; O 3.55 0.97 -0.09; O 1.91 -3.33 -0.42; O -0.59 -4.29 -0.10; O 0.76 -2.39 3.71; O 3.81 0.30 2.40; Si 0.99 -4.55 0.09; O 3.14 -2.82 2.42; Si 1.75 -3.45 2.99; O 1.04 -4.46 1.81", "rates": {"25 °C": {"log10_prefactor_per_s": 12.9, "log10_rate_once_there_per_s": 10.3, "log10_rate_at_1_bar_per_s": -12.4, "its_range_over_the_methods": [-16.6, -12.4], "free_energy_of_reaction_eV": 1.06}, "400 °C": {"log10_prefactor_per_s": 13.0, "log10_rate_once_there_per_s": 11.9, "log10_rate_at_1_bar_per_s": -2.8, "its_range_over_the_methods": [-4.6, -2.8], "free_energy_of_reaction_eV": 1.65}, "900 °C": {"log10_prefactor_per_s": 13.1, "log10_rate_once_there_per_s": 12.5, "log10_rate_at_1_bar_per_s": 0.7, "its_range_over_the_methods": [-0.4, 0.7], "free_energy_of_reaction_eV": 2.41}}}}, {"cell": 1, "atoms_M_and_X": [87, 32], "chosen_for": "being typical", "outcome": "The path has 2 saddles. On the way H rests on another atom than X. The barrier counts from another minimum of the molecule's, which lies 0.64 eV under the path's start. With the rest of the film held, the reacting atoms have no unstable vibration at the top, so their softest stands in for it, and any rate is rougher.", "over_the_free_gas_and_the_bare_film_eV": {"before the top": {"r²SCAN+rVV10": -1.04, "r²SCAN": -0.85, "rev-vdW-DF2": -0.9, "PBE0-D3(BJ)": -0.9}, "top": {"r²SCAN+rVV10": 1.42, "r²SCAN": 1.62, "rev-vdW-DF2": 1.52, "PBE0-D3(BJ)": 1.57}, "products": {"r²SCAN+rVV10": 0.16, "r²SCAN": 0.35, "rev-vdW-DF2": 0.33, "PBE0-D3(BJ)": 0.27}}, "barrier_eV": {"r²SCAN+rVV10": 2.46, "r²SCAN": 2.47, "rev-vdW-DF2": 2.42, "PBE0-D3(BJ)": 2.47}, "r²SCAN+rVV10": {"zero-point_energies_to_add_eV": {"before the top": 0.05, "top": 0.1, "products": 0.12}, "each_step's_start,_saddle_and_end_over_the_path's_start,_at_the_search's_settings,_eV": [[0.0, 1.82, 1.28], [1.81, 1.86, 0.59]], "bare_film": {"M's_neighbours_Å": "O 1.61, O 1.62, O 1.64, O 1.67", "X's_neighbours_Å": "Si 1.66, Si 1.67", "angles_at_X_from_M_degrees": [123], "distances_Å": {"M–X": 1.67}, "Bader_charges": {"M": 3.22, "X": -1.66}, "gap_at_Γ_eV": {"r²SCAN+rVV10": 4.9, "PBE0-D3(BJ)": 6.87}}, "before the top": {"distances_Å": {"M–X": 1.67, "M–Y": 4.39, "Y–H": 1.02, "X–H": 3.69}, "Bader_charges": {"M": 3.22, "X": -1.65, "Y": -0.82, "H": 0.73}, "Y's_neighbours_Å": "H 1.02", "gap_at_Γ_eV": {"r²SCAN+rVV10": 4.92, "PBE0-D3(BJ)": 6.86}}, "top": {"distances_Å": {"M–X": 2.23, "M–Y": 1.74, "Y–H": 2.12, "X–H": 0.97}, "Bader_charges": {"M": 3.21, "X": -1.44, "Y": -0.88, "H": 0.63}, "other_bonds_changed": {"made": {"Y–F(Y)": 1}}, "gap_at_Γ_eV": {"r²SCAN+rVV10": 4.76, "PBE0-D3(BJ)": 6.73}}, "products": {"distances_Å": {"M–X": 3.18, "M–Y": 1.65, "Y–H": 3.35, "X–H": 0.98}, "Bader_charges": {"M": 3.23, "X": -1.46, "Y": -0.89, "H": 0.63}, "Y's_neighbours_Å": "Si 1.65, Y 2.90", "other_bonds_changed": {"made": {"O–Y": 1}}, "gap_at_Γ_eV": {"r²SCAN+rVV10": 4.83, "PBE0-D3(BJ)": 6.78}}, "atoms_about_M_at_the_top_Å": "Si(M) 0.00 0.00 0.00; O 0.10 -0.73 -1.45; O -1.21 -0.86 0.68; O 1.17 0.00 1.16; F(Y) 0.67 1.45 -0.68; O(X) -1.51 1.64 -0.17; H(H) -1.31 2.17 -0.96; Si 2.36 1.09 1.36; O -1.32 1.55 2.38; Si -1.70 2.61 1.21; Y 0.62 1.31 -3.05; O 2.45 0.21 -2.40; O 3.26 1.22 0.00; O 1.82 2.59 1.61; O -3.14 0.17 -2.01; O -0.82 3.91 1.52; O 2.23 3.14 -1.87; O -3.27 2.82 0.98; Y -4.30 1.29 -0.40", "rates": {"25 °C": {"log10_prefactor_per_s": 11.5, "log10_rate_once_there_per_s": -30.1, "log10_rate_at_1_bar_per_s": -30.1, "its_range_over_the_methods": [-30.2, -29.4], "free_energy_of_reaction_eV": 0.69}, "400 °C": {"log10_prefactor_per_s": 12.0, "log10_rate_once_there_per_s": -6.4, "log10_rate_at_1_bar_per_s": -6.6, "its_range_over_the_methods": [-7.6, -6.6], "free_energy_of_reaction_eV": 1.27}, "900 °C": {"log10_prefactor_per_s": 12.2, "log10_rate_once_there_per_s": 1.7, "log10_rate_at_1_bar_per_s": -1.2, "its_range_over_the_methods": [-2.0, -1.2], "free_energy_of_reaction_eV": 2.01}}}, "doubts": ["Some of these results are doubtful; see the notes after them."], "notes_on_the_results": {"doubts": ["The path's stretches weren't all joined by saddles' own descents, so it may have a further hump."]}}, {"cell": 2, "atoms_M_and_X": [72, 62], "chosen_for": "a low top", "outcome": "By DFT, the molecule splits at another bond first, so only these products are given, as DFT relaxed them from the potential's. M and X stay bonded in the products.", "over_the_free_gas_and_the_bare_film_eV": {"products": {"r²SCAN+rVV10": -0.53, "r²SCAN": -0.33, "rev-vdW-DF2": -0.34, "PBE0-D3(BJ)": -0.37}}, "r²SCAN+rVV10": {"zero-point_energies_to_add_eV": {"products": 0.11}, "bare_film": {"M's_neighbours_Å": "O 1.58, O 1.62, O 1.63, O 1.71", "X's_neighbours_Å": "Si 1.58, Y 2.26, Y 2.35", "angles_at_X_from_M_degrees": [99, 158], "distances_Å": {"M–X": 1.58}, "Bader_charges": {"M": 3.2, "X": -1.56}, "gap_at_Γ_eV": {"r²SCAN+rVV10": 4.62, "PBE0-D3(BJ)": 6.63}}, "products": {"distances_Å": {"M–X": 1.71, "M–Y": 1.73, "Y–H": 2.25, "X–H": 0.99}, "Bader_charges": {"M": 3.22, "X": -1.5, "Y": -0.86, "H": 0.67}, "Y's_neighbours_Å": "Si 1.73, Y 2.46", "other_bonds_changed": {"made": {"Y–F(Y)": 1}}, "gap_at_Γ_eV": {"r²SCAN+rVV10": 4.74, "PBE0-D3(BJ)": 6.74}}, "atoms_about_M_in_the_products_Å": "Si(M) 0.00 0.00 0.00; O -1.46 -0.64 0.47; O 1.37 -0.14 -0.94; O(X) 0.35 1.47 0.80; F(Y) -0.92 0.74 -1.26; O 0.73 -1.23 1.12; H(H) 0.00 2.18 0.20; O 0.05 -1.71 -2.57; Y -3.03 0.92 0.00; Y 2.78 1.69 -0.01; O -0.13 3.12 -1.42; O -2.59 2.87 -1.07; Y 0.82 2.96 2.80; O 1.81 3.74 0.15; Si -1.56 3.26 -2.21; O -1.15 3.56 2.12; Si 0.85 4.34 -0.98; O -1.67 2.31 -3.54", "rates": {"25 °C": {"free_energy_of_reaction_eV": 0.0}, "400 °C": {"free_energy_of_reaction_eV": 0.59}, "900 °C": {"free_energy_of_reaction_eV": 1.35}}}}, {"cell": 2, "atoms_M_and_X": [74, 48], "chosen_for": "low products", "outcome": "Once put beside the bond, the molecule falls apart with no barrier. It was let go from a structure that the potential had relaxed with the molecule held together, which is no minimum, and which r²SCAN+rVV10 at 400 eV puts about 0.9 eV over the free gas.", "over_the_free_gas_and_the_bare_film_eV": {"products": {"r²SCAN+rVV10": -1.49, "r²SCAN": -1.29, "rev-vdW-DF2": -1.2, "PBE0-D3(BJ)": -1.3}}, "r²SCAN+rVV10": {"zero-point_energies_to_add_eV": {"products": 0.11}, "bare_film": {"M's_neighbours_Å": "O 1.63, O 1.63, O 1.63, O 1.65", "X's_neighbours_Å": "Si 1.65, Y 2.39, Y 2.47", "angles_at_X_from_M_degrees": [92, 122], "distances_Å": {"M–X": 1.65}, "Bader_charges": {"M": 3.2, "X": -1.57}, "gap_at_Γ_eV": {"r²SCAN+rVV10": 4.62, "PBE0-D3(BJ)": 6.63}}, "products": {"distances_Å": {"M–X": 3.25, "M–Y": 1.64, "Y–H": 3.25, "X–H": 0.97}, "Bader_charges": {"M": 3.22, "X": -1.37, "Y": -0.88, "H": 0.63}, "Y's_neighbours_Å": "Si 1.64, Y 2.35", "other_bonds_changed": {"made": {"Y–F(Y)": 1}, "parted": {"O–Y": 1, "O(X)–Y": 1}}, "gap_at_Γ_eV": {"r²SCAN+rVV10": 4.67, "PBE0-D3(BJ)": 6.67}}, "atoms_about_M_in_the_products_Å": "Si(M) 0.00 0.00 0.00; O -0.78 -0.52 -1.29; O 1.28 0.88 -0.36; O 0.24 -1.32 0.88; F(Y) -1.08 0.95 0.78; O 0.99 0.69 2.57; Y -0.55 -2.77 -0.79; O 0.32 1.45 -2.88; O(X) -1.28 2.82 -0.98; Y -1.86 1.26 -2.40; O 0.56 3.12 1.18; Y 0.96 3.04 -1.29; O -2.29 -0.62 2.53; Si 0.49 2.24 2.60; O -3.56 0.41 -0.52; Y -3.25 1.26 1.63; O -1.06 2.09 3.20; H(H) -1.82 3.62 -0.92; O -3.15 3.42 1.70; O -4.04 2.21 -2.32; O 0.24 4.35 -2.87; O -2.15 3.41 -3.71; Si -2.66 4.91 1.39; O -2.72 5.33 -0.17", "rates": {"25 °C": {"free_energy_of_reaction_eV": -0.96}, "400 °C": {"free_energy_of_reaction_eV": -0.38}, "900 °C": {"free_energy_of_reaction_eV": 0.37}}}}, {"cell": 2, "atoms_M_and_X": [81, 35], "chosen_for": "a low top", "outcome": "By DFT, the molecule splits at another bond first, so only these products are given, as DFT relaxed them from the potential's.", "over_the_free_gas_and_the_bare_film_eV": {"products": {"r²SCAN+rVV10": -0.58, "r²SCAN": -0.36, "rev-vdW-DF2": -0.36, "PBE0-D3(BJ)": -0.36}}, "r²SCAN+rVV10": {"zero-point_energies_to_add_eV": {"products": 0.11}, "bare_film": {"M's_neighbours_Å": "O 1.60, O 1.62, O 1.64, O 1.67", "X's_neighbours_Å": "Si 1.64, Y 2.16, Y 2.36", "angles_at_X_from_M_degrees": [106, 147], "distances_Å": {"M–X": 1.64}, "Bader_charges": {"M": 3.23, "X": -1.55}, "gap_at_Γ_eV": {"r²SCAN+rVV10": 4.62, "PBE0-D3(BJ)": 6.63}}, "products": {"distances_Å": {"M–X": 2.81, "M–Y": 1.64, "Y–H": 3.37, "X–H": 0.98}, "Bader_charges": {"M": 3.26, "X": -1.36, "Y": -0.88, "H": 0.65}, "Y's_neighbours_Å": "Si 1.64, Y 2.55", "other_bonds_changed": {"made": {"Y–F(Y)": 1}, "parted": {"O–Y": 1}}, "gap_at_Γ_eV": {"r²SCAN+rVV10": 4.58, "PBE0-D3(BJ)": 6.58}}, "atoms_about_M_in_the_products_Å": "Si(M) 0.00 0.00 0.00; O 0.24 1.24 -0.92; O 0.52 0.25 1.50; F(Y) -1.58 -0.34 0.26; O 0.60 -1.44 -0.50; O(X) -1.59 -0.89 -2.14; Si 0.10 1.35 2.63; Y -1.26 -2.97 -1.36; H(H) -1.60 -0.71 -3.10; Y -3.56 -0.48 -1.34; O 0.27 1.29 -3.89; O -3.25 -2.65 -0.54; O -4.13 -0.22 0.94; Si -1.27 1.61 -4.29; O -2.08 0.25 -4.72; O -1.85 -2.91 -3.89", "rates": {"25 °C": {"free_energy_of_reaction_eV": -0.05}, "400 °C": {"free_energy_of_reaction_eV": 0.53}, "900 °C": {"free_energy_of_reaction_eV": 1.28}}}}, {"cell": 3, "atoms_M_and_X": [78, 11], "chosen_for": "a low top", "outcome": "By DFT, the molecule splits at another bond first, so only these products are given, as DFT relaxed them from the potential's. M and X stay bonded in the products.", "over_the_free_gas_and_the_bare_film_eV": {"products": {"r²SCAN+rVV10": -0.5, "r²SCAN": -0.3, "rev-vdW-DF2": -0.34, "PBE0-D3(BJ)": -0.33}}, "r²SCAN+rVV10": {"zero-point_energies_to_add_eV": {"products": 0.12}, "bare_film": {"M's_neighbours_Å": "O 1.61, O 1.63, O 1.63, O 1.65", "X's_neighbours_Å": "Si 1.61, Y 2.26, Y 2.51", "angles_at_X_from_M_degrees": [88, 141], "distances_Å": {"M–X": 1.61}, "Bader_charges": {"M": 3.22, "X": -1.56}, "gap_at_Γ_eV": {"r²SCAN+rVV10": 4.72, "PBE0-D3(BJ)": 6.71}}, "products": {"distances_Å": {"M–X": 1.75, "M–Y": 1.86, "Y–H": 2.22, "X–H": 0.99}, "Bader_charges": {"M": 3.25, "X": -1.49, "Y": -0.85, "H": 0.68}, "Y's_neighbours_Å": "Si 1.86, Y 2.23", "other_bonds_changed": {"made": {"Y–F(Y)": 1}}, "gap_at_Γ_eV": {"r²SCAN+rVV10": 4.51, "PBE0-D3(BJ)": 6.5}}, "atoms_about_M_in_the_products_Å": "Si(M) 0.00 0.00 0.00; O -0.06 -0.47 1.58; O -1.35 -0.24 -0.92; O -0.10 1.66 0.29; O(X) 1.54 0.18 -0.80; F(Y) 0.42 -1.76 -0.44; H(H) 2.24 -0.50 -0.63; Si -2.86 -0.03 -0.37; Y 1.80 2.48 -0.43; Y 1.22 -2.56 1.49; O 0.89 1.90 -2.62; O 2.81 -0.90 1.70; O -1.13 -3.04 1.27; Y 1.97 -0.01 -3.23; O -1.83 -3.44 -1.18; O 3.70 -1.12 -1.41; O 2.35 -3.54 -0.14; O 3.77 1.33 -1.83; Si 4.81 0.05 -1.37", "rates": {"25 °C": {"free_energy_of_reaction_eV": 0.04}, "400 °C": {"free_energy_of_reaction_eV": 0.65}, "900 °C": {"free_energy_of_reaction_eV": 1.43}}}}, {"cell": 3, "atoms_M_and_X": [86, 68], "chosen_for": "a low top", "outcome": "The path has 2 saddles. The molecule rests on another atom than M, and the barrier includes its move from there, where it may split more easily. M and X stay bonded in the products.", "over_the_free_gas_and_the_bare_film_eV": {"before the top": {"r²SCAN+rVV10": -0.28, "r²SCAN": -0.08, "rev-vdW-DF2": -0.09, "PBE0-D3(BJ)": -0.13}, "top": {"r²SCAN+rVV10": -0.04, "r²SCAN": 0.15, "rev-vdW-DF2": 0.17, "PBE0-D3(BJ)": 0.1}, "products": {"r²SCAN+rVV10": -0.44, "r²SCAN": -0.26, "rev-vdW-DF2": -0.15, "PBE0-D3(BJ)": -0.41}}, "barrier_eV": {"r²SCAN+rVV10": 0.23, "r²SCAN": 0.23, "rev-vdW-DF2": 0.26, "PBE0-D3(BJ)": 0.22}, "r²SCAN+rVV10": {"zero-point_energies_to_add_eV": {"before the top": 0.08, "top": 0.05, "products": 0.11}, "top's_imaginary_wavenumber_with_the_rest_of_the_film_held_per_cm": 205, "each_step's_start,_saddle_and_end_over_the_path's_start,_at_the_search's_settings,_eV": [[0.0, 0.24, -0.02], [-0.02, 0.02, -0.2]], "bare_film": {"M's_neighbours_Å": "O 1.57, O 1.60, O 1.64, O 1.66", "X's_neighbours_Å": "Si 1.57, Y 2.26, Y 2.38", "angles_at_X_from_M_degrees": [125, 140], "distances_Å": {"M–X": 1.57}, "Bader_charges": {"M": 3.24, "X": -1.56}, "gap_at_Γ_eV": {"r²SCAN+rVV10": 4.72, "PBE0-D3(BJ)": 6.71}}, "before the top": {"distances_Å": {"M–X": 1.56, "M–Y": 3.16, "Y–H": 1.0, "X–H": 2.36}, "Bader_charges": {"M": 3.23, "X": -1.56, "Y": -0.82, "H": 0.74}, "Y's_neighbours_Å": "H 1.00, Y 2.49", "other_bonds_changed": {"made": {"Y–F(Y)": 1}}, "gap_at_Γ_eV": {"r²SCAN+rVV10": 4.68, "PBE0-D3(BJ)": 6.66}}, "top": {"distances_Å": {"M–X": 1.58, "M–Y": 3.07, "Y–H": 0.99, "X–H": 1.58}, "Bader_charges": {"M": 3.24, "X": -1.55, "Y": -0.82, "H": 0.75}, "other_bonds_changed": {"made": {"Y–F(Y)": 1}}, "gap_at_Γ_eV": {"r²SCAN+rVV10": 4.69, "PBE0-D3(BJ)": 6.67}}, "products": {"distances_Å": {"M–X": 1.63, "M–Y": 1.8, "Y–H": 2.02, "X–H": 1.04}, "Bader_charges": {"M": 3.27, "X": -1.48, "Y": -0.86, "H": 0.64}, "Y's_neighbours_Å": "Si 1.80, Y 2.22, Y 2.55", "other_bonds_changed": {"made": {"Y–F(Y)": 2}, "parted": {"O(X)–Y": 1}}, "gap_at_Γ_eV": {"r²SCAN+rVV10": 4.73, "PBE0-D3(BJ)": 6.72}}, "atoms_about_M_at_the_top_Å": "Si(M) 0.00 0.00 0.00; O(X) 0.90 1.06 0.76; O 0.07 0.50 -1.52; O 0.37 -1.58 0.02; O -1.60 0.23 0.31; H(H) 1.52 1.61 -0.59; Si -0.82 -2.63 0.55; Si -2.44 1.26 -0.65; O -1.48 -1.84 1.81; F(Y) 2.38 1.62 -1.08; O 3.02 -0.85 1.36; O 0.26 0.04 3.42; Y 0.28 2.54 2.37; Y 3.22 -1.18 -0.94; O 1.96 -0.36 -3.04; Y 3.40 1.53 1.14; O 0.68 3.74 -1.14; O 2.32 1.57 3.05; O 2.03 3.43 1.11; O 4.53 0.42 -0.36; Si 1.98 4.27 -0.28; O 3.34 4.16 -1.15", "rates": {"25 °C": {"log10_prefactor_per_s": 13.1, "log10_rate_once_there_per_s": 9.2, "log10_rate_at_1_bar_per_s": 5.5, "its_range_over_the_methods": [2.0, 5.5], "free_energy_of_reaction_eV": 0.1}, "400 °C": {"log10_prefactor_per_s": 13.0, "log10_rate_once_there_per_s": 11.3, "log10_rate_at_1_bar_per_s": 5.4, "its_range_over_the_methods": [3.8, 5.4], "free_energy_of_reaction_eV": 0.72}, "900 °C": {"log10_prefactor_per_s": 13.0, "log10_rate_once_there_per_s": 12.1, "log10_rate_at_1_bar_per_s": 5.4, "its_range_over_the_methods": [4.5, 5.4], "free_energy_of_reaction_eV": 1.52}}}}], "run_times": ["r²SCAN+rVV10 relaxation of the film alone, in VASP, 3 runs (110 atoms): 250 to 1,769 s each on 16 vCPUs (AMD EPYC).", "a search for the reaction's paths with the learned potential PET-MAD and D3(BJ), 3 runs (112 atoms): 6,864 to 7,763 s each on 8 vCPUs (AMD EPYC).", "r²SCAN+rVV10 search for the saddle and its two sides, in VASP, with the learned potential PET-MAD choosing the steps, 8 runs (112 atoms): 580 to 13,722 s each on 16 vCPUs (AMD EPYC, Intel Xeon).", "r²SCAN+rVV10 relaxation of the products, in VASP, with the learned potential PET-MAD choosing the steps, 8 runs (112 atoms): 229 to 751 s each on 16 vCPUs (AMD EPYC, Intel Xeon).", "single points in r²SCAN+rVV10, then rev-vdW-DF2, then r²SCAN, then PBE0-D3(BJ), in VASP, 17 runs (2 to 112 atoms): 238 to 3,108 s each on 16 vCPUs (AMD EPYC, Intel Xeon).", "r²SCAN+rVV10 vibrations of the reacting atoms, by finite differences, in VASP, 20 runs (110 to 112 atoms): 685 to 3,192 s each on 16 vCPUs (AMD EPYC, Intel Xeon).", "r²SCAN+rVV10 single points with no spin, opposed spins and as a triplet, in VASP, 10 runs (112 atoms): 565 to 2,513 s each on 16 vCPUs (AMD EPYC, Intel Xeon).", "r²SCAN+rVV10 relaxation of the film once the gas is taken out, in VASP, with the learned potential PET-MAD choosing the steps, 7 runs (110 atoms): 372 to 792 s each on 16 vCPUs (AMD EPYC, Intel Xeon).", "r²SCAN+rVV10 relaxation and vibrations of the free gas, in VASP (2 atoms): 341 s on 16 vCPUs (Intel Xeon)."]}